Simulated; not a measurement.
{"formula": "RbCuF3", "space_group": "I4/mcm", "property": "band gap and magnetic moments under pressure", "method": {"name": "r²SCAN, from cells of slightly less and more volume with the shape and atoms relaxed, at 0 K", "program": "dft", "known_error": "In our tests of r²SCAN on nine mostly stiff crystals without moments, the gap's dE/d ln V was on average 1.0 eV from the measured one and its dE/dP 7 meV per GPa, though a soft crystal's error per GPa can be many times that, and those tests say nothing of a magnet's slopes."}, "notes": ["The remaining notes are on the crystal's structure and ground state.", "r²SCAN can choose the wrong magnetic order, or give one to a crystal that really has none."], "caution": "Some of these results are doubtful; see the notes after them.", "structure": {"cell": {"a": 6.012, "c": 7.861}, "sites": [["Rb", "4a", 0, 0, 0.25], ["Cu", "4d", 0, 0.5, 0], ["F", "4b", 0, 0.5, 0.25], ["F", "8h", 0.2206, 0.7206, 0]], "relaxed_in": "r²SCAN", "starting_structure": "a calculated one from the Materials Project"}, "values": {"gap_slope_with_pressure_meV_per_GPa": null, "gap_slope_with_log_volume_eV": null, "least_direct_gap_slope_with_log_volume_eV": null, "log_moment_slope_with_log_volume": 0.03, "hydrostatic_bulk_modulus_GPa": 46.6}, "ground_state": {"method": "r²SCAN", "program": "dft", "energy_above_hull_meV_per_atom": 0, "band_gap_eV": 1.54, "magnetic_order": "antiferromagnetic"}, "notes_on_the_results": {"notes": ["With 2% less and more volume (steps of 0.02 in ln V), and the shape and atoms relaxed, in the same magnetic order, the pressure changes by +1.00 and −0.86 GPa, which is a bulk modulus of 46.6 GPa. Each 1% of volume changes a by 0.47% and c by 0.05%.", "The r²SCAN gap changes by −74 meV when squeezed and by +62 meV when stretched. Those make no single slope. The squeezed side alone gives a dE/d ln V of 3.68 eV and the stretched side 3.09, and neither counts as a result.", "The least direct gap changes by −82 meV when squeezed and by +74 meV when stretched. Those make no single slope. The squeezed side alone gives a dE/d ln V of 4.10 eV and the stretched side 3.69, and neither counts as a result.", "The integral of the spin density's size, which is 0.19 μB per atom, changes by −0.07% when squeezed and by +0.04% when stretched, so d ln m/d ln V is 0.03.", "The remaining notes are on the crystal's structure and ground state.", "Without a U, the gap in r²SCAN of a compound with moments on an open d shell can be several times too narrow."]}, "run_times": {"this_property": ["r²SCAN relaxation in a fixed cell, 5 runs (20 atoms, 150 k-points, spin-polarised): from 15 s (1 step) to 26 s (3 steps) on 16 vCPUs (Intel Xeon), summing to 1.7 min.", "r²SCAN single point with band energies, 3 runs (20 atoms, 150 k-points, spin-polarised): from 11 s (bands at 17 k-points) to 16 s (bands at 18 k-points) on 16 vCPUs (Intel Xeon), summing to 38 s.", "Together these used 38 vCPU-minutes."]}}